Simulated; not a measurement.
{"formula": "Mn2GeO4", "space_group": "Pnma", "property": "effective masses", "method": {"name": "r²SCAN+U without spin–orbit coupling or phonons, as the bare bands' conductivity masses, averaged over each edge's carriers at 300 K", "program": "The DFT code and BoltzTraP2 26.3.1"}, "notes": ["A carrier's mass is the harmonic mean over directions.", "The distance to the next band is the least at one k-point, among the states within 0.1 eV of the edge.", "The moments are held in their order, which a real crystal may have lost at 300 K. Another order, even of nearly the same energy, can halve or double a heavy mass.", "These masses can depend strongly on the U, and with the same U two codes differed by a quarter in one of our tests. Real carriers in such a crystal may hop as small polarons, which are left out.", "Coordinates of k are in the reciprocal axes of the conventional cell.", "The remaining notes are on the crystal's structure and ground state.", "In our tests on oxides of divalent Mn or Ni, the gap in r²SCAN with a U was mostly too narrow, by up to 1.8 eV.", "r²SCAN+U can choose the wrong magnetic order, or give one to a crystal that really has none."], "caution": "Some of these results are doubtful; see the notes after them.", "structure": {"cell": {"a": 10.704, "b": 6.311, "c": 5.067}, "sites": [["Mn", "4a", 0, 0, 0], ["Mn", "4c", 0.2201, 0.25, 0.489], ["Ge", "4c", 0.4031, 0.25, 0.9341], ["O", "4c", 0.0537, 0.25, 0.7198], ["O", "4c", 0.4064, 0.25, 0.2775], ["O", "8d", 0.1652, 0.5295, 0.2743]], "relaxed_in": "r²SCAN+U (U = 1.7 eV on Mn)", "starting_structure": "a calculated one from the Materials Project"}, "values": {"electron_mass_mₑ": 0.38, "electron_masses_by_direction_mₑ": {"along c": 0.35, "along b": 0.39, "along a": 0.4}, "electron_density_of_states_mass_mₑ": 0.37, "effective_density_of_conduction_states_at_300_K_per_cm3": 5.7e+18, "conduction_bottom_at": "Γ", "distance_to_the_next_conduction_band_of_its_spin_eV": 1.41, "hole_mass_mₑ": 4.3, "hole_masses_by_direction_mₑ": {"along b": 2.5, "along a": 5.6, "along c": 8.8}, "hole_density_of_states_mass_mₑ": 7.0, "effective_density_of_valence_states_at_300_K_per_cm3": 4.7e+20, "valence_top_at": "zone-boundary point k = (0.5, 0, 0)", "distance_to_the_next_valence_band_of_its_spin_eV": 0.0}, "ground_state": {"method": "r²SCAN+U", "program": "dft", "energy_above_hull_meV_per_atom": 0, "magnetic_order": "antiferromagnetic"}, "notes_on_the_results": {"notes": ["The valence band comes within 0.02 eV of its top at Γ too."], "on_the_method": {"known_error": "We have no test on magnets or on bands as narrow as its holes', whose masses depend strongly on the functional and the U, and whose real carriers often hop as small polarons."}}, "run_times": {"this_property": ["r²SCAN+U single point with band energies, 6 runs (28 atoms, 120 k-points, spin-polarised): from 30 s (bands at 48 k-points) to 2.3 min (bands at 115 k-points) on 16 vCPUs, summing to 7.7 min.", "BoltzTraP2, band interpolation and Boltzmann transport (28 atoms, 14 bands, 679 irreducible k-points): 35 s on 4 vCPUs (Intel Xeon).", "Together these used 2.1 vCPU-hours."]}}